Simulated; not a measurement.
{"material": "TiN on CdS(0001)", "family": "semiconductors under one contact", "design": {"semiconductor": "CdS", "face": "(0001)", "contact": "TiN"}, "name": "TiN on CdS(0001)", "semiconductor": "CdS", "semiconductor_face": "(0001)", "contact": "TiN", "contact_structure": "rock salt", "contact_space_group": "Fm-3m", "spin": "none, so any magnetic order is left out", "terminating_element": null, "segregated_element": null, "method": "Periodic cells of alternating semiconductor and contact, each with two interfaces and its own orientation of the contact, which takes the strain. The learned potential PET-MAD chose each cell's endings and arrangement. Our DFT code then relaxed all but the semiconductor's middle in r²SCAN (PAW, 480 eV). A barrier joins r²SCAN's Fermi level to the bulk's HSE06 band edges through the electrostatic potential in that middle, with spin–orbit coupling in the valence edge. It is the named face's, and the interface energy is the mean of that face's and the opposite one's. The interface energy is against the bulk semiconductor and the strained contact, whose strain energy is the learned potential's, at the chemical potentials given, which are in the middle of any range that is left free, and against the pure element for any added atoms. That with no reservoir has each cell at the potentials that favour it least, of those that the two crystals allow. A relaxation has settled once its forces are under 0.12 eV/Å and the next step promises under 0.03 eV, or once they are under 0.35 eV/Å and two steps have gained under 0.03 eV.", "check_against_measurements": {"summary": "The calculated electron barriers were compared with 84 published values, for cleanly laid metals and a few silicides on 16 semiconductors, and their difference between two semiconductors under one contact was 0.42 eV off (root mean square), or 0.38 eV without two partly finished cases. Diamond, SiC, GaN and ZnO were then set aside, as their barriers had been 0.6 to 1.2 eV off in separate checks of changing the contact, and on the other eleven it was 0.30 eV off, against 0.58 eV for predicting none, with barriers that were 0.16 eV too low on average, and nearly 0.4 eV on ZnS, ZnTe and CdTe. The difference between two contacts on one III–V crystal was worse than predicting none, and so was that between two nitrides or other such compounds on Si or Ge. On Ge, counting a later comparison, six of the seven contacts that were calculated under 0.35 eV measure 0.49 to 0.60. The ordered alloys, InAs, GaSb, AlSb, AlP, BP, BAs, BeTe, CdSe, the polar faces of CdS, compound contacts on any of these but Si and Ge, hole barriers, interface energies and the effect of changing the face are unchecked.", "properties": {"electron barrier": {"bar": "missed, with an error in a change of 0.42 eV, against a bar of 0.40 and 1.50 for predicting no change, once two partly finished cases are counted", "least_change_taken_as_resolved": "0.45 eV"}}, "failed": {"a barrier's change between two contacts on one III–V crystal": "an error in a change of 0.22 eV, against a bar of 0.40 and 0.17 for predicting no change", "a barrier's change between two nitrides or other such compounds on Si or Ge": "an error in a change of 0.36 eV, against a bar of 0.40 and 0.26 for predicting no change"}}, "notes": ["on this polar face the barrier is rough, as the potential's slope in the semiconductor's middle is followed in a straight line to the face", "every interface is clean and at 0 K; the search lets the outer 3 to 4 Å of each crystal mix, which for a reactive metal can take up most or all of the contact, as that may be only 11 Å thick", "the search is short and can miss the lowest arrangement, and the barriers have no image lowering or band bending", "the k-mesh is shifted to leave out the zone's centre, so states at a band's very edge aren't sampled; a negative barrier means that the Fermi level lies in the band, and its size is rough", "VASP supplied the band edges' small steps from the k-mesh to the true extrema, and the spin–orbit shift", "the search could add or remove outer atoms, so the element that meets the contact needn't be the one that usually ends this face"], "caution": "Some of these results are doubtful; see the notes after them.", "electron_barrier_eV": 0.17, "hole_barrier_eV": 2.0, "hse06_band_gap_eV": 2.16, "interface_energy_J_per_m2": 0.49, "interface_energy_with_no_reservoir_J_per_m2": 3.08, "values_are": "means over the cells", "cells_without_a_result": 0, "barrier_standard_error_eV": 0.08, "barrier_standard_error_is": "from the 0.14 eV by which such a contact's cells usually scatter", "chemical_potentials_against_the_elements_eV": {"Cd": -0.81, "S": -0.81, "Ti": -1.95, "N": -1.95}, "cells": [{"contact_face": "(111)", "contact_strains_percent": [2.3, 2.3], "area_angstrom2": 105.4, "formula": "Cd49N65S60Ti78", "electron_barrier_eV": 0.25, "hole_barrier_eV": 1.91, "interface_energy_J_per_m2": 0.65, "rough_electron_barrier_at_the_opposite_face_eV": -0.73, "depth_of_the_deepest_atom_whose_bonding_differs_from_the_bulks_angstrom": 4.4, "k_mesh": [4, 4, 1], "largest_force_eV_per_angstrom": 0.112, "relaxation_settled": true, "thickest_mixed_layer_angstrom": 0.0, "contact_atoms": 143, "contact_atoms_over_3.6_angstrom_from_the_semiconductors": 91, "structure_from_the_learned_potential": {"lattice_angstrom": [[-2.085, 10.835, 0.0], [-8.341, -7.223, 0.0], [2.026, 7.301, 38.95]], "species": ["Ti", "Ti", "Ti", "Ti", "Ti", "Ti", "Ti", "Ti", "Ti", "Ti", "Ti", "Ti", "Ti", "N", "N", "N", "N", "N", "N", "N", "N", "N", "N", "N", "N", "N", "Ti", "Ti", "Ti", "Ti", "Ti", "Ti", "Ti", "Ti", "Ti", "Ti", "Ti", "Ti", "Ti", "S", "S", "S", "S", "S", "S", "S", "S", "S", "Cd", "Cd", "Cd", "Cd", "Cd", "Cd", "Cd", "S", "S", "S", "S", "S", "S", "S", "Cd", "Cd", "Cd", "Cd", "Cd", "Cd", "Cd", "S", "S", "S", "S", "S", "S", "S", "Cd", "Cd", "Cd", "Cd", "Cd", "Cd", "Cd", "S", "S", "S", "S", "S", "S", "S", "Cd", "Cd", "Cd", "Cd", "Cd", "Cd", "Cd", "S", "S", "S", "S", "S", "S", "S", "Cd", "Cd", "Cd", "Cd", "Cd", "Cd", "Cd", "S", "S", "S", "S", "S", "S", "S", "Cd", "Cd", "Cd", "Cd", "Cd", "Cd", "Cd", "S", "S", "S", "S", "S", "S", "S", "Cd", "Cd", "Cd", "Cd", "Cd", "Cd", "Cd", "S", "S", "S", "S", "S", "S", "S", "S", "S", "Ti", "Ti", "Ti", "Ti", "Ti", "Ti", "Ti", "Ti", "Ti", "Ti", "Ti", "Ti", "Ti", "N", "N", "N", "N", "N", "N", "N", "N", "N", "N", "N", "N", "N", "Ti", "Ti", "Ti", "Ti", "Ti", "Ti", "Ti", "Ti", "Ti", "Ti", "Ti", "Ti", "Ti", "N", "N", "N", "N", "N", "N", "N", "N", "N", "N", "N", "N", "N", "Ti", "Ti", "Ti", "Ti", "Ti", "Ti", "Ti", "Ti", "Ti", "Ti", "Ti", "Ti", "Ti", "N", "N", "N", "N", "N", "N", "N", "N", "N", "N", "N", "N", "N", "Ti", "Ti", "Ti", "Ti", "Ti", "Ti", "Ti", "Ti", "Ti", "Ti", "Ti", "Ti", "Ti", "N", "N", "N", "N", "N", "N", "N", "N", "N", "N", "N", "N", "N"], "cartesian_positions_angstrom": [[-9.414, -1.325, -16.372], [-2.351, 8.697, -16.357], [-7.648, 1.18, -16.354], [-4.587, 0.912, -16.353], [-8.915, 3.963, -16.342], [-4.113, 6.199, -16.344], [-2.823, 3.403, -16.344], [-5.874, 3.7, -16.348], [-7.146, 6.47, -16.336], [-3.305, -1.843, -16.332], [-1.524, 0.635, -16.338], [-8.094, -4.101, -16.338], [-6.339, -1.593, -16.328], [-9.25, 0.431, -15.187], [-7.471, 2.94, -15.17], [-7.952, -2.34, -15.173], [-2.671, 5.157, -15.169], [-3.949, 7.96, -15.164], [-2.16, 10.438, -15.158], [-1.37, 2.386, -15.162], [-6.201, 0.172, -15.162], [-3.143, -0.087, -15.155], [-6.648, -5.114, -15.152], [-4.901, -2.6, -15.146], [-5.692, 5.444, -15.148], [-4.442, 2.686, -15.155], [-2.483, 6.93, -14.083], [-6.028, 1.9, -14.083], [-1.179, 4.157, -14.07], [-4.254, 4.438, -14.062], [-7.837, -0.619, -14.069], [-9.08, 2.178, -14.044], [-5.569, 7.235, -14.046], [-7.315, 4.709, -14.043], [-3.008, 1.639, -14.05], [-1.679, -1.104, -14.031], [-8.251, -5.854, -14.012], [-4.759, -0.813, -13.985], [-6.504, -3.349, -13.971], [-2.291, 8.613, -12.398], [-1.168, 5.87, -12.392], [-1.564, 0.759, -12.405], [-8.143, -4.084, -12.374], [-3.276, -1.898, -12.367], [-6.409, -1.505, -12.385], [-8.785, 3.859, -12.379], [-4.655, 1.061, -12.357], [-7.068, 6.41, -12.333], [-5.797, 3.659, -11.683], [-4.093, 6.2, -11.675], [-2.706, 3.452, -11.662], [-7.785, 0.913, -11.628], [-4.959, -2.246, -10.404], [-3.518, 9.864, -10.561], [-6.992, -5.407, -10.4], [-8.41, 0.152, -9.156], [-4.22, 7.206, -9.166], [-6.326, 3.607, -9.125], [-2.29, 3.679, -9.094], [-6.286, -3.62, -8.688], [-8.386, -7.082, -8.757], [-4.268, -0.098, -8.955], [-2.121, 6.099, -8.108], [-4.292, 2.389, -8.073], [-6.179, 5.915, -8.02], [-8.363, 2.431, -8.027], [-6.49, -0.937, -7.949], [-8.727, -4.628, -7.925], [-2.355, -1.325, -7.889], [-8.341, -4.816, -5.5], [-2.085, 6.019, -5.5], [-6.256, -1.204, -5.5], [-8.341, 2.408, -5.5], [-2.085, -1.204, -5.5], [-4.17, 2.408, -5.5], [-6.256, 6.019, -5.5], [-6.256, -3.612, -4.666], [-8.341, 0.0, -4.666], [-4.17, 0.0, -4.666], [-6.256, 3.612, -4.666], [0.0, 0.0, -4.666], [-2.085, 3.612, -4.666], [-4.17, 7.223, -4.666], [-6.256, -3.612, -2.112], [-8.341, 0.0, -2.112], [-4.17, 0.0, -2.112], [-6.256, 3.612, -2.112], [0.0, 0.0, -2.112], [-2.085, 3.612, -2.112], [-4.17, 7.223, -2.112], [-8.341, -4.816, -1.277], [-2.085, 6.019, -1.277], [-6.256, -1.204, -1.277], [-8.341, 2.408, -1.277], [-2.085, -1.204, -1.277], [-4.17, 2.408, -1.277], [-6.256, 6.019, -1.277], [-8.341, -4.816, 1.277], [-2.085, 6.019, 1.277], [-6.256, -1.204, 1.277], [-8.341, 2.408, 1.277], [-2.085, -1.204, 1.277], [-4.17, 2.408, 1.277], [-6.256, 6.019, 1.277], [-6.256, -3.612, 2.112], [-8.341, 0.0, 2.112], [-4.17, 0.0, 2.112], [-6.256, 3.612, 2.112], [0.0, 0.0, 2.112], [-2.085, 3.612, 2.112], [-4.17, 7.223, 2.112], [-6.256, -3.612, 4.666], [-8.341, 0.0, 4.666], [-4.17, 0.0, 4.666], [-6.256, 3.612, 4.666], [0.0, 0.0, 4.666], [-2.085, 3.612, 4.666], [-4.17, 7.223, 4.666], [-8.341, -4.816, 5.5], [-2.085, 6.019, 5.5], [-6.256, -1.204, 5.5], [-8.341, 2.408, 5.5], [-2.085, -1.204, 5.5], [-4.17, 2.408, 5.5], [-6.256, 6.019, 5.5], [-8.341, -4.814, 8.002], [-6.232, -1.229, 8.039], [-2.139, 6.072, 8.067], [-4.141, 2.424, 8.064], [-6.216, 6.025, 8.078], [-2.097, -1.222, 8.095], [-8.371, 2.368, 8.105], [-6.257, 3.611, 8.75], [-2.058, 3.665, 8.761], [-6.242, -3.638, 8.766], [-4.171, -0.005, 8.822], [-0.025, 0.009, 8.816], [-8.347, -0.062, 8.833], [-4.182, 7.249, 9.103], [-7.971, -0.804, 11.298], [-6.522, -3.932, 11.302], [-1.67, 3.602, 11.305], [-0.212, 0.711, 11.326], [-4.737, 0.524, 11.34], [-4.29, 5.597, 11.343], [-3.589, -2.335, 11.342], [-2.35, 8.289, 11.347], [-6.459, 3.274, 11.36], [-8.167, -2.801, 12.873], [-4.147, 7.474, 12.93], [-6.969, -5.572, 12.992], [-1.52, 1.936, 13.009], [-4.746, 2.174, 13.011], [-3.441, -0.617, 13.016], [-6.41, -0.307, 13.022], [-5.865, 4.94, 13.025], [-5.114, -3.086, 13.031], [-2.871, 4.718, 13.036], [-9.438, -0.02, 13.051], [-2.372, 9.939, 13.066], [-7.702, 2.529, 13.152], [-3.185, 1.203, 14.064], [-5.77, 6.734, 14.096], [-1.911, -1.598, 14.1], [-4.473, 3.96, 14.107], [-2.702, 6.455, 14.114], [-4.963, -1.325, 14.122], [-6.267, 1.451, 14.127], [-7.561, 4.257, 14.136], [-9.3, 1.712, 14.171], [-1.408, 3.669, 14.169], [-6.75, -3.831, 14.169], [-8.0, -1.079, 14.178], [-8.502, -6.306, 14.206], [-3.061, 2.926, 15.299], [-7.369, 5.972, 15.308], [-1.787, 0.163, 15.309], [-6.565, -2.069, 15.312], [-3.496, -2.351, 15.31], [-4.325, 5.737, 15.313], [-4.79, 0.454, 15.315], [-1.26, 5.424, 15.322], [-2.573, 8.196, 15.329], [-6.085, 3.226, 15.339], [-8.33, -4.545, 15.346], [-7.845, 0.707, 15.34], [-9.153, 3.499, 15.354], [-4.639, 2.197, 16.549], [-5.923, 4.98, 16.551], [-7.69, 2.472, 16.566], [-9.454, -0.035, 16.561], [-2.877, 4.694, 16.547], [-5.119, -3.087, 16.548], [-6.886, -5.578, 16.565], [-2.41, 9.972, 16.561], [-4.164, 7.472, 16.554], [-6.397, -0.311, 16.554], [-8.165, -2.802, 16.563], [-1.603, 1.92, 16.553], [-3.361, -0.583, 16.547], [-7.53, 4.232, 17.776], [-6.726, -3.825, 17.78], [-8.5, -6.326, 17.783], [-1.92, -1.601, 17.766], [-5.768, 6.733, 17.763], [-8.012, -1.048, 17.779], [-1.442, 3.677, 17.778], [-3.202, 1.178, 17.768], [-4.961, -1.323, 17.764], [-9.299, 1.73, 17.775], [-2.723, 6.455, 17.768], [-4.481, 3.957, 17.762], [-6.244, 1.454, 17.768], [-6.082, 3.211, 18.962], [-7.365, 5.989, 18.964], [-9.133, 3.488, 18.963], [-2.56, 8.213, 18.963], [-4.322, 5.71, 18.962], [-6.564, -2.064, 18.962], [-8.334, -4.565, 18.963], [-1.76, 0.156, 18.962], [-3.52, -2.345, 18.96], [-7.848, 0.712, 18.963], [-1.277, 5.437, 18.963], [-3.041, 2.936, 18.963], [-4.803, 0.435, 18.961], [-6.894, -5.587, 20.148], [-8.174, -2.808, 20.153], [-1.597, 1.917, 20.151], [-3.363, -0.584, 20.151], [-5.128, -3.086, 20.152], [-9.456, -0.03, 20.159], [-2.879, 4.694, 20.159], [-4.642, 2.193, 20.157], [-6.408, -0.308, 20.157], [-2.401, 9.972, 20.151], [-4.164, 7.47, 20.153], [-5.926, 4.969, 20.157], [-7.692, 2.47, 20.156], [-7.528, 4.218, 21.367], [-6.732, -3.827, 21.363], [-8.492, -6.326, 21.372], [-1.919, -1.602, 21.369], [-5.764, 6.724, 21.366], [-8.013, -1.045, 21.366], [-1.435, 3.682, 21.374], [-3.197, 1.177, 21.371], [-4.962, -1.326, 21.366], [-9.292, 1.729, 21.37], [-2.721, 6.456, 21.371], [-4.475, 3.952, 21.373], [-6.242, 1.451, 21.368]]}, "structure_relaxed_in_r2scan": {"lattice_angstrom": [[-2.085, 10.835, 0.0], [-8.341, -7.223, 0.0], [2.018, 7.301, 38.983]], "species": ["Ti", "Ti", "Ti", "Ti", "Ti", "Ti", "Ti", "Ti", "Ti", "Ti", "Ti", "Ti", "Ti", "N", "N", "N", "N", "N", "N", "N", "N", "N", "N", "N", "N", "N", "Ti", "Ti", "Ti", "Ti", "Ti", "Ti", "Ti", "Ti", "Ti", "Ti", "Ti", "Ti", "Ti", "S", "S", "S", "S", "S", "S", "S", "S", "S", "Cd", "Cd", "Cd", "Cd", "Cd", "Cd", "Cd", "S", "S", "S", "S", "S", "S", "S", "Cd", "Cd", "Cd", "Cd", "Cd", "Cd", "Cd", "S", "S", "S", "S", "S", "S", "S", "Cd", "Cd", "Cd", "Cd", "Cd", "Cd", "Cd", "S", "S", "S", "S", "S", "S", "S", "Cd", "Cd", "Cd", "Cd", "Cd", "Cd", "Cd", "S", "S", "S", "S", "S", "S", "S", "Cd", "Cd", "Cd", "Cd", "Cd", "Cd", "Cd", "S", "S", "S", "S", "S", "S", "S", "Cd", "Cd", "Cd", "Cd", "Cd", "Cd", "Cd", "S", "S", "S", "S", "S", "S", "S", "Cd", "Cd", "Cd", "Cd", "Cd", "Cd", "Cd", "S", "S", "S", "S", "S", "S", "S", "S", "S", "Ti", "Ti", "Ti", "Ti", "Ti", "Ti", "Ti", "Ti", "Ti", "Ti", "Ti", "Ti", "Ti", "N", "N", "N", "N", "N", "N", "N", "N", "N", "N", "N", "N", "N", "Ti", "Ti", "Ti", "Ti", "Ti", "Ti", "Ti", "Ti", "Ti", "Ti", "Ti", "Ti", "Ti", "N", "N", "N", "N", "N", "N", "N", "N", "N", "N", "N", "N", "N", "Ti", "Ti", "Ti", "Ti", "Ti", "Ti", "Ti", "Ti", "Ti", "Ti", "Ti", "Ti", "Ti", "N", "N", "N", "N", "N", "N", "N", "N", "N", "N", "N", "N", "N", "Ti", "Ti", "Ti", "Ti", "Ti", "Ti", "Ti", "Ti", "Ti", "Ti", "Ti", "Ti", "Ti", "N", "N", "N", "N", "N", "N", "N", "N", "N", "N", "N", "N", "N"], "cartesian_positions_angstrom": [[-9.428, -1.323, -16.402], [-2.336, 8.684, -16.384], [-7.652, 1.178, -16.381], [-4.582, 0.918, -16.372], [-8.904, 3.948, -16.37], [-4.102, 6.188, -16.381], [-2.839, 3.395, -16.375], [-5.863, 3.694, -16.386], [-7.13, 6.452, -16.378], [-3.289, -1.836, -16.369], [-1.504, 0.631, -16.362], [-8.085, -4.094, -16.354], [-6.335, -1.594, -16.337], [-9.244, 0.431, -15.203], [-7.46, 2.93, -15.179], [-7.95, -2.345, -15.195], [-2.678, 5.146, -15.182], [-3.951, 7.956, -15.186], [-2.16, 10.433, -15.19], [-1.368, 2.385, -15.185], [-6.205, 0.18, -15.179], [-3.132, -0.076, -15.179], [-6.639, -5.12, -15.182], [-4.885, -2.599, -15.173], [-5.68, 5.441, -15.167], [-4.439, 2.697, -15.172], [-2.488, 6.932, -14.102], [-6.002, 1.906, -14.109], [-1.177, 4.152, -14.094], [-4.256, 4.445, -14.058], [-7.853, -0.644, -14.09], [-9.094, 2.182, -14.074], [-5.578, 7.245, -14.075], [-7.319, 4.698, -14.074], [-3.01, 1.644, -14.07], [-1.664, -1.094, -14.049], [-8.229, -5.866, -14.027], [-4.751, -0.8, -14.005], [-6.487, -3.36, -13.992], [-2.302, 8.609, -12.429], [-1.176, 5.861, -12.411], [-1.562, 0.766, -12.429], [-8.133, -4.096, -12.4], [-3.278, -1.896, -12.386], [-6.405, -1.517, -12.408], [-8.777, 3.839, -12.401], [-4.656, 1.065, -12.366], [-7.053, 6.392, -12.356], [-5.767, 3.672, -11.671], [-4.103, 6.193, -11.657], [-2.719, 3.489, -11.662], [-7.794, 0.894, -11.62], [-4.94, -2.204, -10.429], [-3.526, 9.865, -10.595], [-6.984, -5.389, -10.439], [-8.416, 0.148, -9.13], [-4.23, 7.201, -9.154], [-6.332, 3.602, -9.096], [-2.27, 3.667, -9.074], [-6.27, -3.592, -8.694], [-8.367, -7.076, -8.777], [-4.268, -0.077, -8.932], [-2.124, 6.086, -8.131], [-4.281, 2.395, -8.087], [-6.189, 5.925, -8.035], [-8.367, 2.438, -8.04], [-6.478, -0.951, -7.966], [-8.671, -4.627, -7.947], [-2.305, -1.292, -7.917], [-8.341, -4.816, -5.5], [-2.085, 6.019, -5.5], [-6.256, -1.204, -5.5], [-8.341, 2.408, -5.5], [-2.085, -1.204, -5.5], [-4.17, 2.408, -5.5], [-6.256, 6.019, -5.5], [-6.256, -3.612, -4.666], [-8.341, 0.0, -4.666], [-4.17, 0.0, -4.666], [-6.256, 3.612, -4.666], [0.0, 0.0, -4.666], [-2.085, 3.612, -4.666], [-4.17, 7.223, -4.666], [-6.256, -3.612, -2.112], [-8.341, 0.0, -2.112], [-4.17, 0.0, -2.112], [-6.256, 3.612, -2.112], [0.0, 0.0, -2.112], [-2.085, 3.612, -2.112], [-4.17, 7.223, -2.112], [-8.341, -4.816, -1.277], [-2.085, 6.019, -1.277], [-6.256, -1.204, -1.277], [-8.341, 2.408, -1.277], [-2.085, -1.204, -1.277], [-4.17, 2.408, -1.277], [-6.256, 6.019, -1.277], [-8.341, -4.816, 1.277], [-2.085, 6.019, 1.277], [-6.256, -1.204, 1.277], [-8.341, 2.408, 1.277], [-2.085, -1.204, 1.277], [-4.17, 2.408, 1.277], [-6.256, 6.019, 1.277], [-6.256, -3.612, 2.112], [-8.341, 0.0, 2.112], [-4.17, 0.0, 2.112], [-6.256, 3.612, 2.112], [0.0, 0.0, 2.112], [-2.085, 3.612, 2.112], [-4.17, 7.223, 2.112], [-6.256, -3.612, 4.666], [-8.341, 0.0, 4.666], [-4.17, 0.0, 4.666], [-6.256, 3.612, 4.666], [0.0, 0.0, 4.666], [-2.085, 3.612, 4.666], [-4.17, 7.223, 4.666], [-8.341, -4.816, 5.5], [-2.085, 6.019, 5.5], [-6.256, -1.204, 5.5], [-8.341, 2.408, 5.5], [-2.085, -1.204, 5.5], [-4.17, 2.408, 5.5], [-6.256, 6.019, 5.5], [-8.343, -4.818, 7.989], [-6.239, -1.224, 8.022], [-2.14, 6.073, 8.049], [-4.141, 2.421, 8.039], [-6.215, 6.031, 8.053], [-2.1, -1.226, 8.072], [-8.366, 2.368, 8.08], [-6.249, 3.619, 8.772], [-2.058, 3.665, 8.788], [-6.244, -3.635, 8.787], [-4.173, -0.009, 8.844], [-0.025, -0.004, 8.846], [-8.356, -0.056, 8.877], [-4.181, 7.252, 9.15], [-7.967, -0.849, 11.303], [-6.515, -3.943, 11.304], [-1.67, 3.616, 11.311], [-0.243, 0.705, 11.318], [-4.712, 0.543, 11.327], [-4.287, 5.618, 11.337], [-3.575, -2.323, 11.337], [-2.326, 8.288, 11.333], [-6.464, 3.284, 11.325], [-8.166, -2.81, 12.866], [-4.15, 7.468, 12.944], [-6.966, -5.586, 12.991], [-1.53, 1.93, 13.013], [-4.749, 2.175, 13.015], [-3.432, -0.616, 13.018], [-6.407, -0.281, 13.032], [-5.87, 4.928, 13.019], [-5.094, -3.107, 13.03], [-2.881, 4.717, 13.04], [-9.439, -0.026, 13.046], [-2.38, 9.95, 13.052], [-7.719, 2.523, 13.127], [-3.178, 1.211, 14.078], [-5.773, 6.724, 14.106], [-1.908, -1.592, 14.111], [-4.469, 3.961, 14.111], [-2.691, 6.454, 14.12], [-4.973, -1.329, 14.114], [-6.278, 1.462, 14.132], [-7.564, 4.239, 14.138], [-9.297, 1.712, 14.157], [-1.41, 3.669, 14.167], [-6.748, -3.838, 14.167], [-7.992, -1.077, 14.182], [-8.503, -6.31, 14.202], [-3.062, 2.946, 15.32], [-7.362, 5.962, 15.322], [-1.78, 0.172, 15.328], [-6.545, -2.073, 15.317], [-3.519, -2.348, 15.311], [-4.314, 5.733, 15.309], [-4.815, 0.45, 15.31], [-1.254, 5.416, 15.333], [-2.548, 8.211, 15.312], [-6.071, 3.224, 15.332], [-8.333, -4.548, 15.344], [-7.838, 0.726, 15.356], [-9.16, 3.491, 15.363], [-4.638, 2.19, 16.56], [-5.918, 4.979, 16.556], [-7.694, 2.477, 16.577], [-9.46, -0.031, 16.563], [-2.875, 4.7, 16.554], [-5.12, -3.09, 16.555], [-6.886, -5.579, 16.562], [-2.41, 9.968, 16.566], [-4.162, 7.471, 16.551], [-6.403, -0.311, 16.56], [-8.165, -2.806, 16.553], [-1.605, 1.92, 16.556], [-3.367, -0.583, 16.55], [-7.534, 4.223, 17.79], [-6.729, -3.825, 17.776], [-8.495, -6.337, 17.78], [-1.914, -1.607, 17.779], [-5.779, 6.732, 17.791], [-8.024, -1.064, 17.773], [-1.443, 3.672, 17.776], [-3.193, 1.176, 17.785], [-4.951, -1.319, 17.782], [-9.299, 1.708, 17.799], [-2.722, 6.441, 17.798], [-4.48, 3.96, 17.785], [-6.242, 1.454, 17.782], [-6.082, 3.212, 18.974], [-7.378, 5.983, 18.969], [-9.14, 3.488, 18.971], [-2.562, 8.21, 18.965], [-4.325, 5.712, 18.971], [-6.568, -2.069, 18.964], [-8.336, -4.569, 18.97], [-1.76, 0.156, 18.965], [-3.518, -2.347, 18.965], [-7.844, 0.71, 18.972], [-1.274, 5.433, 18.977], [-3.045, 2.935, 18.968], [-4.805, 0.437, 18.967], [-6.892, -5.585, 20.168], [-8.18, -2.807, 20.164], [-1.601, 1.922, 20.164], [-3.369, -0.586, 20.159], [-5.125, -3.086, 20.153], [-9.456, -0.02, 20.162], [-2.872, 4.69, 20.156], [-4.644, 2.183, 20.162], [-6.406, -0.314, 20.151], [-2.4, 9.971, 20.156], [-4.157, 7.471, 20.15], [-5.918, 4.978, 20.153], [-7.695, 2.486, 20.158], [-7.527, 4.217, 21.378], [-6.738, -3.827, 21.363], [-8.498, -6.33, 21.371], [-1.921, -1.611, 21.374], [-5.765, 6.718, 21.376], [-8.009, -1.045, 21.374], [-1.437, 3.68, 21.382], [-3.199, 1.169, 21.376], [-4.969, -1.331, 21.368], [-9.294, 1.723, 21.38], [-2.727, 6.451, 21.386], [-4.477, 3.952, 21.384], [-6.244, 1.45, 21.382]]}}, {"contact_face": "(111)", "contact_strains_percent": [2.3, 2.3], "area_angstrom2": 105.4, "formula": "Cd48N65S57Ti78", "electron_barrier_eV": 0.06, "hole_barrier_eV": 2.1, "interface_energy_J_per_m2": 0.63, "rough_electron_barrier_at_the_opposite_face_eV": 0.35, "k_mesh": [4, 4, 1], "largest_force_eV_per_angstrom": 0.118, "relaxation_settled": true, "thickest_mixed_layer_angstrom": 0.0, "contact_atoms": 143, "contact_atoms_over_3.6_angstrom_from_the_semiconductors": 92, "structure_from_the_learned_potential": {"lattice_angstrom": [[-2.085, 10.835, 0.0], [-8.341, -7.223, 0.0], [2.609, 8.07, 38.501]], "species": ["Ti", "Ti", "Ti", "Ti", "Ti", "Ti", "Ti", "Ti", "Ti", "Ti", "Ti", "Ti", "Ti", "N", "N", "N", "N", "N", "N", "N", "N", "N", "N", "N", "N", "N", "Ti", "Ti", "Ti", "Ti", "Ti", "Ti", "Ti", "Ti", "Ti", "Ti", "Ti", "Ti", "Ti", "S", "S", "S", "S", "S", "S", "Cd", "Cd", "Cd", "Cd", "Cd", "Cd", "S", "S", "S", "S", "S", "S", "S", "Cd", "Cd", "Cd", "Cd", "Cd", "Cd", "Cd", "S", "S", "S", "S", "S", "S", "S", "Cd", "Cd", "Cd", "Cd", "Cd", "Cd", "Cd", "S", "S", "S", "S", "S", "S", "S", "Cd", "Cd", "Cd", "Cd", "Cd", "Cd", "Cd", "S", "S", "S", "S", "S", "S", "S", "Cd", "Cd", "Cd", "Cd", "Cd", "Cd", "Cd", "S", "S", "S", "S", "S", "S", "S", "Cd", "Cd", "Cd", "Cd", "Cd", "Cd", "Cd", "S", "S", "S", "S", "S", "S", "S", "Cd", "Cd", "Cd", "Cd", "Cd", "Cd", "Cd", "S", "S", "S", "S", "S", "S", "S", "S", "S", "Ti", "Ti", "Ti", "Ti", "Ti", "Ti", "Ti", "Ti", "Ti", "Ti", "Ti", "Ti", "Ti", "N", "N", "N", "N", "N", "N", "N", "N", "N", "N", "N", "N", "N", "Ti", "Ti", "Ti", "Ti", "Ti", "Ti", "Ti", "Ti", "Ti", "Ti", "Ti", "Ti", "Ti", "N", "N", "N", "N", "N", "N", "N", "N", "N", "N", "N", "N", "N", "Ti", "Ti", "Ti", "Ti", "Ti", "Ti", "Ti", "Ti", "Ti", "Ti", "Ti", "Ti", "Ti", "N", "N", "N", "N", "N", "N", "N", "N", "N", "N", "N", "N", "N", "Ti", "Ti", "Ti", "Ti", "Ti", "Ti", "Ti", "Ti", "Ti", "Ti", "Ti", "Ti", "Ti", "N", "N", "N", "N", "N", "N", "N", "N", "N", "N", "N", "N", "N"], "cartesian_positions_angstrom": [[-8.542, -2.936, -15.937], [-5.949, -4.604, -15.923], [-2.917, 2.908, -15.922], [-2.606, 9.003, -15.921], [-8.208, 3.172, -15.92], [-3.097, -0.179, -15.921], [-5.647, 1.499, -15.918], [-2.76, 5.951, -15.915], [-5.811, -1.556, -15.917], [-0.348, 1.21, -15.911], [-5.496, 4.56, -15.908], [-5.322, 7.602, -15.904], [-8.376, 0.117, -15.88], [-1.16, 2.79, -14.749], [-9.008, 4.744, -14.738], [-3.878, 1.407, -14.733], [-6.751, -3.037, -14.732], [-1.324, -0.257, -14.73], [-3.723, 4.465, -14.726], [-4.043, -1.658, -14.724], [-9.333, -1.371, -14.721], [-6.282, 6.128, -14.717], [-6.451, 3.087, -14.718], [-6.606, 0.022, -14.716], [-3.569, 7.506, -14.712], [-9.185, 1.697, -14.712], [-7.736, -4.468, -13.701], [-2.156, 1.313, -13.69], [-4.707, 2.949, -13.643], [-2.237, -1.732, -13.633], [-1.931, 4.397, -13.632], [-9.955, 3.214, -13.618], [-7.304, 4.666, -13.61], [-4.508, 5.986, -13.6], [-4.971, -3.104, -13.601], [-4.886, -0.08, -13.608], [-7.543, -1.495, -13.6], [-7.395, 1.64, -13.591], [-1.842, 7.42, -13.586], [-8.482, -3.067, -11.942], [-2.658, 9.071, -11.931], [-5.612, 1.544, -11.93], [-8.268, 3.269, -11.922], [-2.778, 5.887, -11.918], [-5.758, -1.576, -11.92], [-8.369, 0.121, -11.29], [-6.097, -4.481, -11.25], [-3.102, 0.003, -11.248], [-2.447, 2.849, -11.231], [-5.071, 7.567, -11.228], [-5.609, 4.327, -11.227], [-8.339, -7.156, -9.05], [-4.071, -0.058, -8.901], [-6.198, 3.661, -8.878], [-6.282, -3.697, -8.876], [-4.25, 7.296, -8.865], [-2.161, 3.58, -8.857], [-8.333, 0.029, -8.836], [-6.21, -1.242, -8.102], [-2.14, 6.03, -8.098], [-8.427, 2.533, -8.085], [-8.405, -4.894, -8.03], [-4.211, 2.326, -8.017], [-1.91, -1.128, -8.002], [-6.265, 6.034, -7.976], [-8.341, -4.816, -5.5], [-2.085, 6.019, -5.5], [-6.256, -1.204, -5.5], [-8.341, 2.408, -5.5], [-2.085, -1.204, -5.5], [-4.17, 2.408, -5.5], [-6.256, 6.019, -5.5], [-6.256, -3.612, -4.666], [-8.341, 0.0, -4.666], [-4.17, 0.0, -4.666], [-6.256, 3.612, -4.666], [0.0, 0.0, -4.666], [-2.085, 3.612, -4.666], [-4.17, 7.223, -4.666], [-6.256, -3.612, -2.112], [-8.341, 0.0, -2.112], [-4.17, 0.0, -2.112], [-6.256, 3.612, -2.112], [0.0, 0.0, -2.112], [-2.085, 3.612, -2.112], [-4.17, 7.223, -2.112], [-8.341, -4.816, -1.277], [-2.085, 6.019, -1.277], [-6.256, -1.204, -1.277], [-8.341, 2.408, -1.277], [-2.085, -1.204, -1.277], [-4.17, 2.408, -1.277], [-6.256, 6.019, -1.277], [-8.341, -4.816, 1.277], [-2.085, 6.019, 1.277], [-6.256, -1.204, 1.277], [-8.341, 2.408, 1.277], [-2.085, -1.204, 1.277], [-4.17, 2.408, 1.277], [-6.256, 6.019, 1.277], [-6.256, -3.612, 2.112], [-8.341, 0.0, 2.112], [-4.17, 0.0, 2.112], [-6.256, 3.612, 2.112], [0.0, 0.0, 2.112], [-2.085, 3.612, 2.112], [-4.17, 7.223, 2.112], [-6.256, -3.612, 4.666], [-8.341, 0.0, 4.666], [-4.17, 0.0, 4.666], [-6.256, 3.612, 4.666], [0.0, 0.0, 4.666], [-2.085, 3.612, 4.666], [-4.17, 7.223, 4.666], [-8.341, -4.816, 5.5], [-2.085, 6.019, 5.5], [-6.256, -1.204, 5.5], [-8.341, 2.408, 5.5], [-2.085, -1.204, 5.5], [-4.17, 2.408, 5.5], [-6.256, 6.019, 5.5], [-4.111, 2.389, 8.033], [-8.351, -4.82, 8.044], [-2.088, 5.953, 8.059], [-8.288, 2.439, 8.062], [-6.218, 6.048, 8.067], [-6.314, -1.231, 8.088], [-2.133, -1.199, 8.116], [-6.173, 3.627, 8.747], [-2.087, 10.83, 8.738], [-6.259, -3.638, 8.803], [-8.397, 0.001, 8.836], [-4.137, 7.227, 8.898], [-4.248, 0.012, 8.907], [-2.044, 3.563, 9.007], [-2.53, 1.972, 11.244], [-5.465, 3.836, 11.282], [-5.365, 0.361, 11.296], [-8.941, -2.472, 11.293], [-10.368, 3.701, 11.319], [-8.676, 0.83, 11.334], [-6.34, -4.262, 11.337], [-3.663, -2.466, 11.329], [-3.303, 6.492, 11.341], [-4.345, 1.995, 12.883], [-1.422, 6.416, 12.884], [-1.724, 0.414, 12.956], [-7.27, -2.593, 12.972], [-6.762, 6.801, 12.997], [-1.618, 3.362, 13.004], [-4.169, 5.037, 13.012], [-4.064, 8.029, 13.016], [-7.352, -5.593, 13.024], [-7.037, 0.59, 13.035], [-9.575, 2.253, 13.032], [-4.453, -1.04, 13.035], [-6.864, 3.635, 13.118], [-7.99, -0.906, 14.058], [-2.232, 8.007, 14.065], [-2.701, -1.13, 14.079], [-2.402, 4.939, 14.078], [-5.446, -2.54, 14.08], [-4.963, 6.604, 14.094], [-8.175, -3.974, 14.095], [-7.678, 5.214, 14.11], [-7.842, 2.146, 14.138], [-2.575, 1.884, 14.153], [-5.135, 3.54, 14.177], [-5.272, 0.522, 14.18], [-8.36, -7.011, 14.188], [-8.98, -2.355, 15.275], [-3.063, 9.569, 15.284], [-3.169, 6.52, 15.285], [-6.254, -1.012, 15.294], [-3.514, 0.418, 15.302], [-8.818, 0.658, 15.297], [-3.374, 3.46, 15.298], [-6.396, -4.054, 15.3], [-5.932, 5.159, 15.308], [-0.788, 1.812, 15.322], [-6.086, 2.059, 15.331], [-3.674, -2.639, 15.317], [-8.659, 3.73, 15.338], [-4.316, 1.981, 16.548], [-4.481, -1.074, 16.535], [-6.726, 6.71, 16.534], [-6.886, 3.65, 16.551], [-7.05, 0.576, 16.54], [-7.212, -2.472, 16.524], [-7.368, -5.521, 16.543], [-9.619, 2.244, 16.538], [-1.432, 6.417, 16.525], [-1.596, 3.375, 16.532], [-1.754, 0.313, 16.539], [-3.997, 8.088, 16.529], [-4.155, 5.039, 16.532], [-7.854, 2.158, 17.761], [-8.014, -0.894, 17.744], [-8.171, -3.943, 17.749], [-8.334, -7.007, 17.759], [-2.239, 7.996, 17.743], [-2.395, 4.943, 17.745], [-2.558, 1.888, 17.764], [-2.719, -1.172, 17.754], [-4.961, 6.613, 17.745], [-5.125, 3.557, 17.763], [-5.286, 0.491, 17.76], [-5.444, -2.559, 17.747], [-7.691, 5.224, 17.758], [-6.085, 2.069, 18.946], [-6.247, -0.991, 18.944], [-6.406, -4.038, 18.945], [-8.651, 3.736, 18.945], [-8.814, 0.676, 18.943], [-8.971, -2.376, 18.943], [-0.79, 1.793, 18.944], [-3.038, 9.568, 18.943], [-3.198, 6.516, 18.942], [-3.356, 3.464, 18.946], [-3.518, 0.4, 18.946], [-3.68, -2.653, 18.943], [-5.922, 5.131, 18.946], [-9.617, 2.254, 20.133], [-1.436, 6.42, 20.133], [-1.595, 3.366, 20.131], [-1.757, 0.31, 20.136], [-4.003, 8.091, 20.137], [-4.161, 5.035, 20.135], [-4.322, 1.977, 20.132], [-4.483, -1.08, 20.139], [-6.727, 6.703, 20.137], [-6.888, 3.643, 20.132], [-7.05, 0.586, 20.132], [-7.209, -2.468, 20.136], [-7.372, -5.523, 20.133], [-7.851, 2.159, 21.348], [-8.012, -0.899, 21.352], [-8.17, -3.953, 21.358], [-8.332, -7.005, 21.352], [-2.239, 7.994, 21.35], [-2.387, 4.942, 21.355], [-2.553, 1.886, 21.353], [-2.718, -1.174, 21.357], [-4.96, 6.616, 21.355], [-5.117, 3.55, 21.348], [-5.28, 0.49, 21.351], [-5.44, -2.561, 21.358], [-7.69, 5.223, 21.347]]}, "structure_relaxed_in_r2scan": {"lattice_angstrom": [[-2.085, 10.835, 0.0], [-8.341, -7.223, 0.0], [2.613, 8.07, 38.53]], "species": ["Ti", "Ti", "Ti", "Ti", "Ti", "Ti", "Ti", "Ti", "Ti", "Ti", "Ti", "Ti", "Ti", "N", "N", "N", "N", "N", "N", "N", "N", "N", "N", "N", "N", "N", "Ti", "Ti", "Ti", "Ti", "Ti", "Ti", "Ti", "Ti", "Ti", "Ti", "Ti", "Ti", "Ti", "S", "S", "S", "S", "S", "S", "Cd", "Cd", "Cd", "Cd", "Cd", "Cd", "S", "S", "S", "S", "S", "S", "S", "Cd", "Cd", "Cd", "Cd", "Cd", "Cd", "Cd", "S", "S", "S", "S", "S", "S", "S", "Cd", "Cd", "Cd", "Cd", "Cd", "Cd", "Cd", "S", "S", "S", "S", "S", "S", "S", "Cd", "Cd", "Cd", "Cd", "Cd", "Cd", "Cd", "S", "S", "S", "S", "S", "S", "S", "Cd", "Cd", "Cd", "Cd", "Cd", "Cd", "Cd", "S", "S", "S", "S", "S", "S", "S", "Cd", "Cd", "Cd", "Cd", "Cd", "Cd", "Cd", "S", "S", "S", "S", "S", "S", "S", "Cd", "Cd", "Cd", "Cd", "Cd", "Cd", "Cd", "S", "S", "S", "S", "S", "S", "S", "S", "S", "Ti", "Ti", "Ti", "Ti", "Ti", "Ti", "Ti", "Ti", "Ti", "Ti", "Ti", "Ti", "Ti", "N", "N", "N", "N", "N", "N", "N", "N", "N", "N", "N", "N", "N", "Ti", "Ti", "Ti", "Ti", "Ti", "Ti", "Ti", "Ti", "Ti", "Ti", "Ti", "Ti", "Ti", "N", "N", "N", "N", "N", "N", "N", "N", "N", "N", "N", "N", "N", "Ti", "Ti", "Ti", "Ti", "Ti", "Ti", "Ti", "Ti", "Ti", "Ti", "Ti", "Ti", "Ti", "N", "N", "N", "N", "N", "N", "N", "N", "N", "N", "N", "N", "N", "Ti", "Ti", "Ti", "Ti", "Ti", "Ti", "Ti", "Ti", "Ti", "Ti", "Ti", "Ti", "Ti", "N", "N", "N", "N", "N", "N", "N", "N", "N", "N", "N", "N", "N"], "cartesian_positions_angstrom": [[-8.538, -2.942, -15.966], [-5.969, -4.586, -15.947], [-2.909, 2.91, -15.964], [-2.615, 9.004, -15.948], [-8.201, 3.179, -15.936], [-3.117, -0.162, -15.949], [-5.641, 1.504, -15.951], [-2.781, 5.976, -15.942], [-5.826, -1.574, -15.943], [-0.352, 1.199, -15.947], [-5.506, 4.547, -15.943], [-5.304, 7.602, -15.936], [-8.383, 0.118, -15.892], [-1.164, 2.799, -14.774], [-9.009, 4.748, -14.758], [-3.868, 1.406, -14.749], [-6.768, -3.047, -14.735], [-1.337, -0.254, -14.756], [-3.726, 4.467, -14.743], [-4.047, -1.657, -14.74], [-9.341, -1.367, -14.731], [-6.29, 6.132, -14.716], [-6.45, 3.094, -14.731], [-6.614, 0.024, -14.735], [-3.581, 7.514, -14.73], [-9.192, 1.712, -14.711], [-7.769, -4.5, -13.711], [-2.12, 1.325, -13.715], [-4.694, 2.926, -13.684], [-2.225, -1.723, -13.668], [-1.935, 4.409, -13.653], [-9.976, 3.253, -13.613], [-7.314, 4.682, -13.63], [-4.518, 5.973, -13.628], [-4.957, -3.097, -13.625], [-4.896, -0.079, -13.634], [-7.536, -1.516, -13.61], [-7.374, 1.666, -13.603], [-1.88, 7.428, -13.598], [-8.498, -3.08, -11.945], [-2.67, 9.08, -11.932], [-5.578, 1.545, -11.943], [-8.267, 3.281, -11.92], [-2.811, 5.858, -11.92], [-5.739, -1.578, -11.928], [-8.382, 0.13, -11.286], [-6.076, -4.477, -11.268], [-3.054, 0.008, -11.264], [-2.418, 2.817, -11.23], [-5.095, 7.562, -11.255], [-5.632, 4.352, -11.26], [-8.337, -7.17, -9.027], [-4.068, -0.057, -8.898], [-6.182, 3.66, -8.877], [-6.278, -3.704, -8.87], [-4.258, 7.293, -8.868], [-2.146, 3.581, -8.834], [-8.332, 0.028, -8.806], [-6.203, -1.246, -8.119], [-2.145, 6.031, -8.112], [-8.404, 2.531, -8.099], [-8.397, -4.9, -8.035], [-4.195, 2.328, -8.021], [-1.923, -1.136, -8.006], [-6.261, 6.027, -7.978], [-8.341, -4.816, -5.5], [-2.085, 6.019, -5.5], [-6.256, -1.204, -5.5], [-8.341, 2.408, -5.5], [-2.085, -1.204, -5.5], [-4.17, 2.408, -5.5], [-6.256, 6.019, -5.5], [-6.256, -3.612, -4.666], [-8.341, 0.0, -4.666], [-4.17, 0.0, -4.666], [-6.256, 3.612, -4.666], [0.0, 0.0, -4.666], [-2.085, 3.612, -4.666], [-4.17, 7.223, -4.666], [-6.256, -3.612, -2.112], [-8.341, 0.0, -2.112], [-4.17, 0.0, -2.112], [-6.256, 3.612, -2.112], [0.0, 0.0, -2.112], [-2.085, 3.612, -2.112], [-4.17, 7.223, -2.112], [-8.341, -4.816, -1.277], [-2.085, 6.019, -1.277], [-6.256, -1.204, -1.277], [-8.341, 2.408, -1.277], [-2.085, -1.204, -1.277], [-4.17, 2.408, -1.277], [-6.256, 6.019, -1.277], [-8.341, -4.816, 1.277], [-2.085, 6.019, 1.277], [-6.256, -1.204, 1.277], [-8.341, 2.408, 1.277], [-2.085, -1.204, 1.277], [-4.17, 2.408, 1.277], [-6.256, 6.019, 1.277], [-6.256, -3.612, 2.112], [-8.341, 0.0, 2.112], [-4.17, 0.0, 2.112], [-6.256, 3.612, 2.112], [0.0, 0.0, 2.112], [-2.085, 3.612, 2.112], [-4.17, 7.223, 2.112], [-6.256, -3.612, 4.666], [-8.341, 0.0, 4.666], [-4.17, 0.0, 4.666], [-6.256, 3.612, 4.666], [0.0, 0.0, 4.666], [-2.085, 3.612, 4.666], [-4.17, 7.223, 4.666], [-8.341, -4.816, 5.5], [-2.085, 6.019, 5.5], [-6.256, -1.204, 5.5], [-8.341, 2.408, 5.5], [-2.085, -1.204, 5.5], [-4.17, 2.408, 5.5], [-6.256, 6.019, 5.5], [-4.107, 2.392, 8.018], [-8.352, -4.817, 8.03], [-2.097, 5.951, 8.042], [-8.292, 2.43, 8.045], [-6.219, 6.041, 8.048], [-6.308, -1.227, 8.067], [-2.132, -1.198, 8.097], [-6.177, 3.617, 8.774], [-2.082, 10.832, 8.76], [-6.255, -3.635, 8.81], [-8.399, -0.015, 8.856], [-4.15, 7.229, 8.938], [-4.236, 0.017, 8.932], [-2.041, 3.566, 9.061], [-2.557, 1.975, 11.247], [-5.454, 3.809, 11.269], [-5.377, 0.341, 11.297], [-8.932, -2.461, 11.29], [-10.384, 3.7, 11.32], [-8.685, 0.829, 11.323], [-6.326, -4.254, 11.317], [-3.649, -2.478, 11.315], [-3.273, 6.504, 11.334], [-4.365, 1.989, 12.864], [-1.424, 6.412, 12.9], [-1.724, 0.403, 12.953], [-7.268, -2.596, 12.979], [-6.757, 6.798, 13.002], [-1.629, 3.372, 13.007], [-4.18, 5.045, 13.005], [-4.064, 8.038, 13.016], [-7.327, -5.596, 13.023], [-7.045, 0.587, 13.027], [-9.592, 2.249, 13.022], [-4.455, -1.058, 13.026], [-6.87, 3.622, 13.105], [-7.982, -0.899, 14.066], [-2.233, 8.015, 14.084], [-2.7, -1.117, 14.082], [-2.414, 4.922, 14.078], [-5.441, -2.54, 14.089], [-4.957, 6.601, 14.099], [-8.185, -3.991, 14.089], [-7.676, 5.202, 14.116], [-7.839, 2.142, 14.137], [-2.577, 1.885, 14.158], [-5.155, 3.54, 14.172], [-5.269, 0.509, 14.176], [-8.356, -7.006, 14.182], [-8.976, -2.373, 15.275], [-3.065, 9.576, 15.298], [-3.177, 6.509, 15.283], [-6.243, -1.031, 15.31], [-3.513, 0.41, 15.313], [-8.811, 0.68, 15.29], [-3.387, 3.46, 15.302], [-6.401, -4.047, 15.299], [-5.922, 5.167, 15.316], [-0.777, 1.817, 15.332], [-6.086, 2.05, 15.332], [-3.659, -2.647, 15.313], [-8.654, 3.713, 15.348], [-4.318, 1.984, 16.536], [-4.479, -1.08, 16.54], [-6.732, 6.712, 16.546], [-6.889, 3.647, 16.552], [-7.054, 0.575, 16.542], [-7.216, -2.47, 16.532], [-7.366, -5.523, 16.544], [-9.616, 2.241, 16.54], [-1.433, 6.419, 16.522], [-1.601, 3.374, 16.537], [-1.757, 0.308, 16.535], [-4.002, 8.092, 16.539], [-4.158, 5.037, 16.536], [-7.86, 2.156, 17.788], [-8.007, -0.882, 17.767], [-8.155, -3.933, 17.749], [-8.34, -7.008, 17.762], [-2.244, 7.999, 17.763], [-2.403, 4.94, 17.753], [-2.565, 1.875, 17.762], [-2.716, -1.164, 17.779], [-4.951, 6.604, 17.765], [-5.13, 3.557, 17.775], [-5.278, 0.494, 17.757], [-5.441, -2.551, 17.762], [-7.7, 5.223, 17.771], [-6.082, 2.065, 18.955], [-6.246, -0.99, 18.947], [-6.404, -4.038, 18.95], [-8.655, 3.74, 18.955], [-8.82, 0.676, 18.951], [-8.978, -2.376, 18.945], [-0.792, 1.802, 18.949], [-3.04, 9.573, 18.95], [-3.195, 6.513, 18.946], [-3.355, 3.462, 18.949], [-3.522, 0.406, 18.956], [-3.682, -2.654, 18.956], [-5.927, 5.129, 18.947], [-9.618, 2.25, 20.123], [-1.438, 6.427, 20.138], [-1.598, 3.366, 20.144], [-1.761, 0.305, 20.142], [-3.999, 8.09, 20.133], [-4.154, 5.041, 20.13], [-4.322, 1.982, 20.139], [-4.485, -1.074, 20.136], [-6.728, 6.698, 20.141], [-6.888, 3.644, 20.127], [-7.046, 0.586, 20.128], [-7.212, -2.479, 20.136], [-7.372, -5.527, 20.15], [-7.854, 2.162, 21.345], [-8.008, -0.893, 21.351], [-8.174, -3.95, 21.362], [-8.334, -7.008, 21.348], [-2.245, 7.994, 21.363], [-2.387, 4.943, 21.361], [-2.558, 1.888, 21.358], [-2.727, -1.174, 21.371], [-4.962, 6.623, 21.366], [-5.124, 3.556, 21.346], [-5.279, 0.49, 21.362], [-5.436, -2.554, 21.365], [-7.687, 5.232, 21.362]]}}, {"contact_face": "(111)", "contact_strains_percent": [5.3, 5.3], "area_angstrom2": 60.2, "formula": "Cd27N35S35Ti42", "electron_barrier_eV": 0.19, "hole_barrier_eV": 1.97, "interface_energy_J_per_m2": 0.19, "rough_electron_barrier_at_the_opposite_face_eV": 0.28, "k_mesh": [4, 4, 1], "largest_force_eV_per_angstrom": 0.058, "relaxation_settled": true, "thickest_mixed_layer_angstrom": 0.0, "contact_atoms": 77, "contact_atoms_over_3.6_angstrom_from_the_semiconductors": 49, "structure_from_the_learned_potential": {"lattice_angstrom": [[8.341, 0.0, 0.0], [-4.17, 7.223, 0.0], [-0.146, 1.601, 38.473]], "species": ["Ti", "Ti", "Ti", "Ti", "Ti", "Ti", "Ti", "N", "N", "N", "N", "N", "N", "N", "Ti", "Ti", "Ti", "Ti", "Ti", "Ti", "Ti", "S", "S", "S", "S", "S", "Cd", "Cd", "Cd", "S", "S", "S", "S", "Cd", "Cd", "Cd", "Cd", "S", "S", "S", "S", "Cd", "Cd", "Cd", "Cd", "S", "S", "S", "S", "Cd", "Cd", "Cd", "Cd", "S", "S", "S", "S", "Cd", "Cd", "Cd", "Cd", "S", "S", "S", "S", "Cd", "Cd", "Cd", "Cd", "S", "S", "S", "S", "Cd", "Cd", "Cd", "Cd", "S", "S", "S", "S", "S", "S", "Ti", "Ti", "Ti", "Ti", "Ti", "Ti", "Ti", "N", "N", "N", "N", "N", "N", "N", "Ti", "Ti", "Ti", "Ti", "Ti", "Ti", "Ti", "N", "N", "N", "N", "N", "N", "N", "Ti", "Ti", "Ti", "Ti", "Ti", "Ti", "Ti", "N", "N", "N", "N", "N", "N", "N", "Ti", "Ti", "Ti", "Ti", "Ti", "Ti", "Ti", "N", "N", "N", "N", "N", "N", "N"], "cartesian_positions_angstrom": [[0.464, 2.382, -16.196], [5.798, 1.341, -16.189], [2.849, 0.302, -16.179], [-1.914, 4.439, -16.176], [4.021, 6.512, -16.178], [1.059, 5.453, -16.173], [3.428, 3.386, -16.174], [7.603, 0.995, -15.014], [-2.522, 6.151, -14.998], [2.254, 2.022, -14.998], [5.218, 3.066, -14.995], [-0.133, 4.09, -14.993], [2.854, 5.127, -14.993], [0.452, 7.169, -14.989], [-1.323, 2.663, -13.96], [1.099, 0.677, -13.946], [4.609, 4.772, -13.951], [2.209, 6.862, -13.911], [1.661, 3.759, -13.899], [-0.735, 5.828, -13.879], [4.036, 1.651, -13.846], [0.392, 2.328, -12.303], [5.866, 1.341, -12.296], [3.576, 3.453, -12.288], [2.758, 0.249, -12.282], [1.045, 5.504, -12.282], [-2.003, 4.231, -11.554], [4.068, 6.744, -11.554], [1.686, 3.703, -10.597], [-2.05, 3.702, -9.066], [4.173, 7.144, -9.052], [4.192, 0.022, -9.046], [2.081, 3.598, -8.29], [4.315, 2.3, -8.07], [-0.144, 2.293, -8.047], [-1.97, 6.108, -8.053], [2.005, 6.195, -8.013], [2.085, 6.019, -5.5], [4.17, 2.408, -5.5], [-2.085, 6.019, -5.5], [0.0, 2.408, -5.5], [0.0, 0.0, -4.666], [-2.085, 3.612, -4.666], [4.17, 0.0, -4.666], [2.085, 3.612, -4.666], [0.0, 0.0, -2.112], [-2.085, 3.612, -2.112], [4.17, 0.0, -2.112], [2.085, 3.612, -2.112], [2.085, 6.019, -1.277], [4.17, 2.408, -1.277], [-2.085, 6.019, -1.277], [0.0, 2.408, -1.277], [2.085, 6.019, 1.277], [4.17, 2.408, 1.277], [-2.085, 6.019, 1.277], [0.0, 2.408, 1.277], [0.0, 0.0, 2.112], [-2.085, 3.612, 2.112], [4.17, 0.0, 2.112], [2.085, 3.612, 2.112], [0.0, 0.0, 4.666], [-2.085, 3.612, 4.666], [4.17, 0.0, 4.666], [2.085, 3.612, 4.666], [2.085, 6.019, 5.5], [4.17, 2.408, 5.5], [-2.085, 6.019, 5.5], [0.0, 2.408, 5.5], [0.031, 2.453, 8.038], [4.125, 2.41, 8.038], [2.116, 5.972, 8.04], [-2.08, 6.024, 8.148], [6.245, 3.572, 8.795], [0.054, 7.233, 8.797], [-0.027, 0.037, 8.803], [2.091, 3.609, 9.048], [0.264, 4.059, 11.3], [3.382, 5.002, 11.3], [2.638, 1.832, 11.301], [5.692, 3.019, 11.316], [0.826, 7.052, 11.316], [-0.233, 0.82, 11.318], [2.093, 3.632, 12.86], [4.455, 1.55, 12.865], [2.716, 6.717, 12.866], [-0.89, 2.625, 12.866], [-0.163, 5.673, 12.973], [4.992, 4.563, 12.973], [1.452, 0.655, 12.975], [6.266, 1.223, 13.991], [-1.481, 4.334, 13.997], [3.274, 0.182, 13.997], [4.494, 6.378, 13.997], [3.881, 3.287, 14.016], [1.501, 5.349, 14.017], [0.905, 2.257, 14.017], [-2.076, 6.039, 15.168], [0.308, 3.944, 15.198], [0.911, 7.094, 15.198], [3.259, 5.021, 15.197], [2.716, 1.928, 15.198], [5.686, 2.923, 15.199], [-0.315, 0.875, 15.199], [5.076, 4.663, 16.388], [-0.286, 5.694, 16.388], [1.502, 0.535, 16.388], [-0.882, 2.597, 16.395], [2.692, 6.728, 16.395], [4.482, 1.567, 16.395], [2.098, 3.631, 16.397], [3.284, 0.189, 17.555], [6.266, 1.223, 17.55], [3.885, 3.29, 17.552], [1.496, 5.351, 17.551], [0.905, 2.251, 17.551], [-1.481, 4.323, 17.554], [4.482, 6.382, 17.554], [-2.072, 6.037, 18.74], [0.906, 7.069, 18.742], [2.694, 1.909, 18.741], [0.311, 3.974, 18.74], [-0.283, 0.877, 18.742], [5.672, 2.943, 18.742], [3.291, 5.006, 18.741], [4.48, 1.563, 19.929], [-0.883, 2.6, 19.925], [5.074, 4.663, 19.928], [2.694, 6.723, 19.927], [2.096, 3.628, 19.929], [-0.287, 5.692, 19.927], [1.499, 0.533, 19.925], [3.294, 0.186, 21.093], [6.268, 1.22, 21.089], [3.884, 3.282, 21.087], [1.508, 5.35, 21.087], [0.91, 2.25, 21.088], [-1.477, 4.317, 21.088], [4.484, 6.382, 21.096]]}, "structure_relaxed_in_r2scan": {"lattice_angstrom": [[8.341, 0.0, 0.0], [-4.17, 7.223, 0.0], [-0.138, 1.601, 38.521]], "species": ["Ti", "Ti", "Ti", "Ti", "Ti", "Ti", "Ti", "N", "N", "N", "N", "N", "N", "N", "Ti", "Ti", "Ti", "Ti", "Ti", "Ti", "Ti", "S", "S", "S", "S", "S", "Cd", "Cd", "Cd", "S", "S", "S", "S", "Cd", "Cd", "Cd", "Cd", "S", "S", "S", "S", "Cd", "Cd", "Cd", "Cd", "S", "S", "S", "S", "Cd", "Cd", "Cd", "Cd", "S", "S", "S", "S", "Cd", "Cd", "Cd", "Cd", "S", "S", "S", "S", "Cd", "Cd", "Cd", "Cd", "S", "S", "S", "S", "Cd", "Cd", "Cd", "Cd", "S", "S", "S", "S", "S", "S", "Ti", "Ti", "Ti", "Ti", "Ti", "Ti", "Ti", "N", "N", "N", "N", "N", "N", "N", "Ti", "Ti", "Ti", "Ti", "Ti", "Ti", "Ti", "N", "N", "N", "N", "N", "N", "N", "Ti", "Ti", "Ti", "Ti", "Ti", "Ti", "Ti", "N", "N", "N", "N", "N", "N", "N", "Ti", "Ti", "Ti", "Ti", "Ti", "Ti", "Ti", "N", "N", "N", "N", "N", "N", "N"], "cartesian_positions_angstrom": [[0.475, 2.396, -16.216], [5.775, 1.34, -16.206], [2.87, 0.282, -16.191], [-1.922, 4.454, -16.233], [4.008, 6.542, -16.206], [1.09, 5.416, -16.189], [3.418, 3.365, -16.182], [7.6, 0.991, -15.032], [-2.538, 6.147, -15.009], [2.247, 2.022, -15.028], [5.232, 3.079, -15.02], [-0.158, 4.096, -15.017], [2.863, 5.142, -15.024], [0.456, 7.165, -15.03], [-1.32, 2.645, -13.992], [1.118, 0.688, -13.971], [4.592, 4.765, -14.008], [2.172, 6.875, -13.938], [1.684, 3.768, -13.915], [-0.725, 5.863, -13.912], [4.029, 1.648, -13.874], [0.393, 2.328, -12.33], [5.86, 1.352, -12.317], [3.592, 3.46, -12.31], [2.754, 0.246, -12.299], [1.036, 5.5, -12.299], [-1.975, 4.234, -11.576], [4.027, 6.754, -11.562], [1.702, 3.664, -10.64], [-2.039, 3.709, -9.057], [4.17, 7.146, -9.034], [4.195, 0.03, -9.04], [2.085, 3.6, -8.319], [4.322, 2.317, -8.081], [-0.141, 2.298, -8.052], [-1.975, 6.113, -8.056], [2.006, 6.184, -8.019], [2.085, 6.019, -5.5], [4.17, 2.408, -5.5], [-2.085, 6.019, -5.5], [0.0, 2.408, -5.5], [0.0, 0.0, -4.666], [-2.085, 3.612, -4.666], [4.17, 0.0, -4.666], [2.085, 3.612, -4.666], [0.0, 0.0, -2.112], [-2.085, 3.612, -2.112], [4.17, 0.0, -2.112], [2.085, 3.612, -2.112], [2.085, 6.019, -1.277], [4.17, 2.408, -1.277], [-2.085, 6.019, -1.277], [0.0, 2.408, -1.277], [2.085, 6.019, 1.277], [4.17, 2.408, 1.277], [-2.085, 6.019, 1.277], [0.0, 2.408, 1.277], [0.0, 0.0, 2.112], [-2.085, 3.612, 2.112], [4.17, 0.0, 2.112], [2.085, 3.612, 2.112], [0.0, 0.0, 4.666], [-2.085, 3.612, 4.666], [4.17, 0.0, 4.666], [2.085, 3.612, 4.666], [2.085, 6.019, 5.5], [4.17, 2.408, 5.5], [-2.085, 6.019, 5.5], [0.0, 2.408, 5.5], [0.034, 2.448, 8.028], [4.125, 2.421, 8.027], [2.106, 5.976, 8.028], [-2.083, 6.025, 8.133], [6.254, 3.572, 8.818], [0.047, 7.243, 8.816], [-0.032, 0.03, 8.828], [2.088, 3.614, 9.091], [0.253, 4.046, 11.299], [3.372, 5.011, 11.297], [2.65, 1.826, 11.299], [5.69, 3.007, 11.319], [0.828, 7.057, 11.318], [-0.252, 0.822, 11.32], [2.094, 3.629, 12.863], [4.455, 1.554, 12.869], [2.696, 6.699, 12.87], [-0.883, 2.637, 12.871], [-0.198, 5.682, 12.964], [5.01, 4.591, 12.962], [1.46, 0.622, 12.959], [6.265, 1.225, 13.999], [-1.483, 4.324, 14.014], [3.274, 0.187, 14.008], [4.485, 6.376, 14.013], [3.898, 3.306, 14.006], [1.47, 5.351, 14.008], [0.908, 2.222, 14.004], [-2.074, 6.025, 15.162], [0.315, 3.923, 15.186], [0.91, 7.1, 15.196], [3.235, 5.04, 15.182], [2.736, 1.944, 15.191], [5.68, 2.924, 15.19], [-0.322, 0.859, 15.188], [5.075, 4.66, 16.389], [-0.291, 5.697, 16.388], [1.502, 0.531, 16.385], [-0.881, 2.598, 16.385], [2.69, 6.724, 16.396], [4.482, 1.562, 16.399], [2.1, 3.628, 16.4], [3.283, 0.181, 17.582], [6.287, 1.227, 17.546], [3.904, 3.288, 17.552], [1.5, 5.343, 17.555], [0.918, 2.218, 17.578], [-1.449, 4.32, 17.596], [4.506, 6.363, 17.594], [-2.071, 6.04, 18.744], [0.915, 7.063, 18.753], [2.702, 1.916, 18.753], [0.323, 3.976, 18.754], [-0.293, 0.879, 18.752], [5.666, 2.939, 18.749], [3.29, 4.998, 18.751], [4.471, 1.558, 19.944], [-0.884, 2.608, 19.92], [5.092, 4.684, 19.917], [2.713, 6.732, 19.935], [2.071, 3.64, 19.941], [-0.328, 5.704, 19.929], [1.49, 0.533, 19.907], [3.301, 0.189, 21.115], [6.264, 1.223, 21.106], [3.884, 3.283, 21.105], [1.509, 5.353, 21.104], [0.912, 2.253, 21.111], [-1.47, 4.312, 21.113], [4.485, 6.38, 21.115]]}}], "notes_on_the_results": {"notes": ["in cells 1, 2 and 3 the two interfaces together are rich in the semiconductor's anions, as the search could choose among a face's endings and add atoms; a real contact with fewer to draw on could have another barrier", "at electron barriers under 0.18 eV the Fermi level is inside r²SCAN's own conduction band, whose electrons may hold the barrier up", "the search could add or remove atoms at the chemical potentials given, as if from a reservoir, and the interface energy includes what that gained; had the two crystals been their only source, with pure elements left over, the same cells would give 3.08 J/m², or less if those elements reacted in turn", "the calculated gap is 0.2 to 0.4 eV narrower than the measured one"]}, "run_times": ["structure search with the learned potential PET-MAD, 4 runs (139 to 252 atoms): 715 to 1,277 s each on 16 vCPUs (AMD EPYC).", "r²SCAN relaxation in our DFT code, 2 runs (248 to 252 atoms): 279 to 305 s each on 60 vCPUs (AMD EPYC, Intel Xeon).", "r²SCAN single point in our DFT code (252 atoms): 930 s on 60 vCPUs (AMD EPYC).", "r²SCAN single point in our DFT code (248 atoms): 452 s on 60 vCPUs (Intel Xeon).", "r²SCAN relaxation in our DFT code (139 atoms): 171 s on 16 vCPUs (AMD EPYC).", "r²SCAN single point in our DFT code (139 atoms): 260 s on 16 vCPUs (AMD EPYC)."]}